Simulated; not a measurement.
{"formula": "K2LuIO6", "space_group": "Fm-3m", "property": "relaxed structure and formation energy", "method": {"name": "r²SCAN", "program": "our DFT code", "known_error": "On oxides and halides in our tests, it missed measured formation enthalpies by 0.07 eV per atom and volumes by 1% on average. Its competing phases and elements may have used any of our builds. Put on one zero, their energies agreed within 0.13 meV per atom in nine of ten, but about one magnetic run in fifty ended in another state."}, "notes": ["A learned potential took the relaxation's first steps, and DFT finished it. No distortion of lower symmetry was looked for, except any that an order of spins or orbitals brings, so the crystal may be unstable against one.", "The values with spin–orbit coupling rest on a further run, with no atom moved. All the others leave it out. In our tests on six compounds, our DFT code and VASP differed by 0.01 eV per atom on average in the coupling's effect on the formation energy.", "The hull is built from a list of measured and predicted phases of these elements, in the same method. Most of those were relaxed by a learned potential and then loosely by DFT, which in a few left the potential's cell as it was.", "The formation energy is relative to bcc K, hcp Lu (ferromagnetic in r²SCAN, unlike the real metal; the moments lower that metal by about 25 meV per Lu atom), solid I₂ and O₂ molecules.", "Our list of phases has no other structure of this formula, so none was compared.", "The gap in r²SCAN is typically 20 to 30% too narrow, by our tests."], "structure": {"cell": {"a": 8.143}, "sites": [["K", "8c", 0.25, 0.25, 0.25], ["Lu", "4a", 0, 0, 0], ["I", "4b", 0.5, 0.5, 0.5], ["O", "24e", 0.2693, 0, 0]], "relaxed_in": "r²SCAN", "before_relaxation": {"source": "a guess, made by putting other elements into another crystal's structure, and relaxing or resizing it with learned potentials", "space_group": "Fm-3m", "cell": {"a": 8.145}, "sites": [["K", "8c", 0.25, 0.25, 0.25], ["Lu", "4a", 0, 0, 0], ["I", "4b", 0.5, 0.5, 0.5], ["O", "24e", 0.2682, 0, 0]]}}, "values": {"formation_energy_eV_per_atom": -1.868, "energy_above_hull_meV_per_atom": 0, "cohesive_energy_eV_per_atom": 4.3, "band_gap_eV": 2.86, "gap_is_direct": true, "least_direct_gap_eV": 2.86, "density_g_per_cm3": 5.86, "volume_Å3_per_atom": 13.5, "magnetic_order": "none", "formation_energy_with_spin_orbit_eV_per_atom": -1.858, "band_gap_with_spin_orbit_eV": 2.87, "least_direct_gap_with_spin_orbit_eV": 2.87, "dimensions_of_bonding": 3, "is_polar": false, "nearest_neighbours_Å": {"I–O": 1.88, "Lu–O": 2.19, "K–O": 2.88}, "neighbours": {"K": "12 O at 2.88 Å [KO₁₂ cuboctahedron]", "Lu": "6 O at 2.19 Å [LuO₆ octahedron]", "I": "6 O at 1.88 Å [IO₆ octahedron]", "O": "1 I at 1.88 Å, 1 Lu at 2.19 Å and 4 K at 2.88 Å"}, "shortest_distances_of_other_pairs_Å": {"K–Lu": 3.53}, "lowest_mixture_of_other_formulas": [{"formula": "K4I2O9", "space_group": "P6_3/mmc", "share_of_atoms": 0.75, "formation_energy_eV_per_atom": -1.098, "structure_is_from": "the Materials Project"}, {"formula": "Lu2O3", "space_group": "Ia-3", "share_of_atoms": 0.25, "formation_energy_eV_per_atom": -3.86, "structure_is_from": "the Materials Project"}], "energy_above_that_mixture_meV_per_atom": -80}, "notes_on_the_results": {"notes": ["Through its 6 O, Lu shares corners with 6 I. Through its 6 O, I shares corners with 6 Lu. That count leaves out K.", "The relaxed crystal is itself among the listed phases, one built by analogy with a form of K₂LaIO₆.", "No moments survive from a start with parallel spins.", "The band gap is direct, at Γ."]}, "run_times": {"relaxation_and_ground_state": ["The learned potential PET-MAD, first guess at the structure, which DFT may not use (10 atoms): 18 s on 4 vCPUs (Intel Xeon).", "Our DFT code, r²SCAN single point, 3 runs (10 atoms): from 4 s (4×4×4 k-mesh) to 6 s (7×7×7 k-mesh) on 4 vCPUs (Intel Xeon), summing to 15 s.", "Our DFT code, r²SCAN relaxation (10 atoms, 4×4×4 k-mesh, 5 steps): 8 s on 4 vCPUs (Intel Xeon).", "Our DFT code, r²SCAN single point with band energies, 2 runs (10 atoms, 4×4×4 k-mesh): 7 s (bands at 32 k-points) and 8 s (bands at 2 k-points) on 4 vCPUs (Intel Xeon).", "Our DFT code, r²SCAN+SOC single point with band energies (10 atoms, 4×4×4 k-mesh, bands at 7 k-points): 7 s on 4 vCPUs (Intel Xeon).", "Together these used 4.2 vCPU-minutes."]}}